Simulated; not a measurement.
{"film": "amorphous InGaZnO₄ of low density (5.24 g/cm³)", "defect": "one added H", "method": "Plane-wave PAW DFT in VASP 6.6.1, with the potentials In_d, Ga_d_GW, Zn, O and H, at 450 eV, in a periodic amorphous cell of about 72 metal atoms, made self-consistent at the one k-point (¼, ¼, ¼). Each run begins with a rough one in PBEsol, which in a charged cell gives a BRMIX warning, as it starts from neutral atoms. Every run is a single point at a structure that r²SCAN relaxed in our DFT code, in a cell that a learned potential had quenched. A defect's structure is a minimum from a search about one site. It needn't be the lowest there, nor its charge the stable one. The cell has one defect for about 100 O, and a uniform background cancels any charge. Its O are matched to the perfect film's by the least movement, which also names any vacant site, and a distance from the defect is from the nearest of that site and its H. r²SCAN and LAK are meta-GGAs, and HSE06 is a screened hybrid. A shift is a core electron's binding energy, as XPS sees it, less its element's mean in the perfect cell. An initial-state shift has no hole, and is that of the depth of r²SCAN's 1s level, for the metals too. A shift with the hole comes from the cost in total energy of taking an electron from one atom's O 1s, In 3d, Ga 2p or Zn 2p shell and out of the cell, while the valence electrons relax, without spin, and the atoms and the other core electrons are held. That cost less the 1s level's depth is set against its mean over eight O, or two atoms of that metal, drawn at random from the perfect cell, and the difference is added to the initial-state shift. A defect's cell is aligned with the perfect one on the levels of the half of the atoms that lie furthest from the defect. The atoms described are any hydroxyl's O, the nearest metal to any H on metal and, where electrons are trapped, the nearby metal or pair of metals whose spheres gain most s electrons in r²SCAN. Beside an H, those must also match the metals that hold the electrons in our DFT code. If that leaves no O or no metal, the most changed one is added, which is that within 4 Å whose 1s level the defect moves most, up or down. In, Ga and Zn count as bonded to O within 2.65, 2.35 and 2.5 Å, and to H within 2.45, 2.2 and 2.25, and H to O within 1.3.", "film's_making": "The film is modelled by 8 cubic, periodic and stoichiometric cells of 168 atoms, with no surface and no hydrogen of their own. A learned potential cooled each from a melt, at 10 K/ps from 1,900 to 700 K, in a swollen box that it then released, which left it less dense, with wider voids. r²SCAN relaxed the cells to zero pressure, though a cube keeps a shear stress of about 1 GPa, and aged them: it put a vacancy (neutral, and +2) or a proton at each O, or a hydride beside each metal atom, relaxed, undid that and relaxed again, and kept any form that was over 0.04 eV lower with no O–O or metal–metal bond. A wider search can still find lower ones. A sputtered or ALD film isn't made so, and its structure may differ.", "known_errors": "An initial-state shift can have the wrong sign beside a defect: in our first 450 or so defects, r²SCAN's hole added 0.4 to 1.0 eV at a hydroxyl, and took 0.3 to 1.0 eV from a metal with trapped electrons, 0.2 ± 0.1 from a hydride's metal and 0.1 ± 0.2 from an O beside a vacancy. Beside a charged defect that was alone, with no free carriers, the shifts would be roughly 0.2 eV higher for each positive charge and lower for each negative one, which can be 100% of them, and that isn't added. The few drawn atoms leave the zero of the shifts with a hole unsure by about 0.04 eV, or 8% of a shift of 0.5 eV. In five defects' cells, a cutoff of 600 eV or four k-points moved r²SCAN's shifts by at most 0.01 eV, or 2% of their mean size. Between gases, such shifts were within about 5% of those of PySCF with all electrons, though each metal had only two or three gases. No larger cell was tried, and no second code has repeated a film.", "lab_check": "Against hydroxyls' measured O 1s shifts in eight crystalline hydroxides and oxyhydroxides, r²SCAN's were 14% (0.16 eV) off on average, mostly too small, which passes our bar of 25%. LAK's and HSE06's were 12% off. In amorphous InGaZnO₄, ZnGa₂O₄ and ZnAl₂O₄, seven separations of O 1s from a metal's line, less the same in that metal's own oxide, were 92% (0.23 eV) off in r²SCAN, which misses that bar, though the sources themselves scatter by 0.1 to 0.3 eV. The shifts of metal–metal bonds in GaSe and InSe had the right sign and were 33% too small, but are too few for a test. No shift at a vacancy or a hydride was checked.", "series": "XPS shifts: added H atoms in amorphous InGaZnO₄ of low density (5.24 g/cm³)", "cell": {"name": "cell 1, site 125", "atoms_with_no_defect": "In24 Ga24 Zn24 O96", "side_Å": 13.43, "film's_density_g/cm³": 5.24}, "charge": "−1", "hydrogen_is": "H on metal", "atoms_within_4_Å_of_the_defect_or_described_below,_by_their_numbers_in_this_cell,_xyz_in_Å": "H 168: 0.00 0.00 0.00; Ga 27: -0.06 1.51 -0.36; O 123: 1.46 -0.19 2.39; O 103: 1.34 2.41 0.56; O 83: -1.63 2.36 -0.05; O 160: 0.49 2.05 -2.04; O 125: -1.01 -0.38 -2.86; Zn 58: -0.35 -0.06 3.08; Zn 56: -0.55 -2.16 -2.25; Ga 43: 1.86 1.55 2.06; O 155: -3.17 -0.46 0.27; Zn 50: -2.83 1.34 1.00; O 157: -1.40 -2.93 -0.75; In 11: -2.43 -2.24 0.97; O 115: -1.44 -1.65 2.68; O 92: -1.90 1.16 2.84; Ga 44: -0.15 1.12 -3.45", "about_this_form": ["This form came from a search for H on metal, which usually isn't the lowest at this charge: in r²SCAN a hydroxyl beside a metal–metal bond is often lower."], "atoms": [{"line": "O 1s of atom 83", "is": "the most changed O within 4 Å", "neighbours_(and_how_many_O_each_metal_has)": "Ga at 1.82 Å (3 O), Zn at 1.89 Å (4 O), Zn at 1.94 Å (4 O)", "from_the_defect_Å": 2.87, "in_the_perfect_film": "Ga at 1.79 Å (4 O), Zn at 1.91 Å (4 O), Zn at 1.96 Å (4 O)", "moved_from_there_Å": 0.15, "initial-state_shift_in_r²SCAN_eV": -0.83, "of_which_the_change_from_the_perfect_film_eV": -0.47, "shift_with_the_hole_eV": {"r²SCAN": -0.62, "LAK": -0.64, "HSE06": -0.69}}, {"line": "Ga 2p of atom 27", "is": "the nearest metal to an H on metal", "neighbours": "O at 1.82, 1.84 and 1.90 Å; H at 1.56 Å; nearest metal Zn at 3.09 Å", "from_the_defect_Å": 1.56, "in_the_perfect_film": "O at 1.77, 1.79, 1.85 and 1.93 Å; nearest metal Zn at 2.71 Å", "moved_from_there_Å": 1.22, "initial-state_shift_in_r²SCAN_eV": -0.54, "of_which_the_change_from_the_perfect_film_eV": -0.36, "shift_with_the_hole_eV": {"r²SCAN": -0.56, "LAK": -0.59, "HSE06": -0.64}}], "other_atoms_within_4_Å": {"columns": "the atom (and its neighbours), its distance from the defect in Å, its initial-state shift in r²SCAN, and the change in that from the perfect film, in eV", "rows": ["O 123 (Ga2Zn) 2.81 0.04 -0.13", "O 103 (InGa2) 2.81 0.01 -0.16", "O 160 (Ga2Zn) 2.93 -0.19 -0.24", "O 125 (GaZn2) 3.06 0.02 -0.01", "Zn 58 (4 O) 3.10 -0.16 0.00", "Zn 56 (4 O) 3.16 -0.41 0.04", "Ga 43 (4 O) 3.18 0.04 -0.06", "O 155 (In2Zn) 3.21 -0.54 -0.07", "Zn 50 (4 O) 3.29 -0.43 -0.13", "O 157 (InGaZn) 3.33 -0.61 -0.05", "In 11 (5 O) 3.45 -0.54 -0.04", "O 115 (InGaZn) 3.47 -0.61 -0.01", "O 92 (GaZn3) 3.61 0.20 -0.08", "Ga 44 (4 O) 3.63 0.14 -0.05"]}, "initial-state_shifts_in_r²SCAN_of_the_cell's_96_O": {"mean_change_from_the_perfect_film_of_the_9_within_4_Å_eV": -0.14, "greatest_eV": {"here": 0.72, "at_the_same_sites_in_the_perfect_film": 0.74}, "number_over_+0.8_eV": {"here": 0, "at_the_same_sites_in_the_perfect_film": 0}}, "rough_addition_to_the_shifts_beside_the_defect_if_it_were_alone,_with_no_background_or_free_carriers,_as_a_point_charge_in_the_film's_calculated_static_permittivity_eV": -0.25, "mean_seconds_for_one_hole_on_16_vCPUs,_with_the_last_two_starting_from_r²SCAN's_orbitals": {"the start in PBEsol": 330, "r²SCAN": 676, "LAK": 840, "HSE06": 3282}, "run_times": ["r²SCAN ground state, with core levels and field gradients, in VASP, 2 runs (168 to 169 atoms): 638 to 1,159 s each on 16 vCPUs (AMD EPYC, Intel Xeon).", "single points with a core hole in r²SCAN, then LAK, then HSE06, in VASP, 2 runs (169 atoms): 4,846 to 5,415 s each on 16 vCPUs (AMD EPYC, Intel Xeon).", "LAK ground state, with core levels and field gradients, in VASP (169 atoms): 1,019 s on 16 vCPUs (AMD EPYC).", "HSE06 ground state, with core levels and field gradients, in VASP (169 atoms): 3,630 s on 16 vCPUs (Intel Xeon)."]}